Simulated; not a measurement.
{"formula": "C18H14N2", "space_group": "Pc", "property": "electric field gradients and quadrupole couplings", "method": {"name": "r²SCAN+rVV10", "program": "dft", "known_error": "In our tests on 74 crystals, 83 quadrupole couplings of various elements lay typically 10% from the measured ones, and within 25% four times in five, though small ones can be far off."}, "notes": ["The gradients are for atoms at rest. Vzz is the tensor's principal value of largest size. A coupling is the size of eQVzz/h, for the isotope's tabulated quadrupole moment Q (Stone, IAEA, INDC(NDS)-0833, 2021). A site's number counts its element's sites in the structure's order.", "Our tests had no ²H, and no ¹⁴N in a molecule. Where water or a CH₃, NH₃ or NH₄ group turns, a measured coupling is an average, and can be far smaller.", "The remaining notes are on the crystal's structure and ground state.", "In a crystal of molecules, the gap in r²SCAN+rVV10 was typically 35 to 45% narrower than by G₀W₀ in our tests."], "caution": "Some of these results are doubtful; see the notes after them.", "structure": {"cell": {"a": 8.033, "b": 9.118, "c": 9.505, "beta": 110.5}, "sites": [["C", "2a", 0, 0.0167, 0], ["C", "2a", 0.0643, 0.3856, 0.9309], ["C", "2a", 0.1061, 0.149, 0.07], ["C", "2a", 0.1071, 0.4881, 0.838], ["C", "2a", 0.146, 0.2508, 0.9617], ["C", "2a", 0.2293, 0.4531, 0.7726], ["C", "2a", 0.2724, 0.2115, 0.8942], ["C", "2a", 0.3123, 0.3139, 0.7966], ["C", "2a", 0.359, 0.0739, 0.9185], ["C", "2a", 0.4352, 0.2739, 0.7269], ["C", "2a", 0.4786, 0.0387, 0.85], ["C", "2a", 0.5175, 0.1395, 0.7533], ["C", "2a", 0.6528, 0.3466, 0.2406], ["C", "2a", 0.6668, 0.3918, 0.3855], ["C", "2a", 0.7414, 0.2232, 0.2174], ["C", "2a", 0.7677, 0.3139, 0.5124], ["C", "2a", 0.8445, 0.1444, 0.3437], ["C", "2a", 0.8542, 0.1895, 0.4887], ["H", "2a", 0.0336, 0.2089, 0.1303], ["H", "2a", 0.0421, 0.4058, 0.3193], ["H", "2a", 0.2294, 0.112, 0.1567], ["H", "2a", 0.2638, 0.4691, 0.201], ["H", "2a", 0.3299, -0.0057, 0.9912], ["H", "2a", 0.4621, 0.3513, 0.6507], ["H", "2a", 0.5422, 0.0679, 0.3694], ["H", "2a", 0.5695, 0.4084, 0.1441], ["H", "2a", 0.6119, 0.1098, 0.6999], ["H", "2a", 0.597, 0.4896, 0.3986], ["H", "2a", 0.7264, 0.1875, 0.1047], ["H", "2a", 0.7786, 0.3486, 0.6245], ["H", "2a", 0.9653, 0.0664, 0.6963], ["H", "2a", 0.9676, 0.4156, 0.9821], ["N", "2a", 0.9391, 0.0154, 0.3554], ["N", "2a", 0.9549, 0.0847, 0.585]], "relaxed_in": "r²SCAN+rVV10", "starting_structure": "a measured one from the Crystallography Open Database"}, "values": {"sites": {"C1": {"Vzz_1e21_V_per_m2": -2.17, "asymmetry": 0.72}, "C2": {"Vzz_1e21_V_per_m2": 2.86, "asymmetry": 0.15}, "C3": {"Vzz_1e21_V_per_m2": 0.94, "asymmetry": 0.81}, "C4": {"Vzz_1e21_V_per_m2": 2.99, "asymmetry": 0.18}, "C5": {"Vzz_1e21_V_per_m2": 2.4, "asymmetry": 0.63}, "C6": {"Vzz_1e21_V_per_m2": 2.86, "asymmetry": 0.28}, "C7": {"Vzz_1e21_V_per_m2": 2.63, "asymmetry": 0.08}, "C8": {"Vzz_1e21_V_per_m2": 2.88, "asymmetry": 0.1}, "C9": {"Vzz_1e21_V_per_m2": 2.92, "asymmetry": 0.23}, "C10": {"Vzz_1e21_V_per_m2": 2.79, "asymmetry": 0.33}, "C11": {"Vzz_1e21_V_per_m2": 3.01, "asymmetry": 0.15}, "C12": {"Vzz_1e21_V_per_m2": 3.05, "asymmetry": 0.16}, "C13": {"Vzz_1e21_V_per_m2": 2.4, "asymmetry": 0.15}, "C14": {"Vzz_1e21_V_per_m2": 2.61, "asymmetry": 0.04}, "C15": {"Vzz_1e21_V_per_m2": 2.42, "asymmetry": 0.21}, "C16": {"Vzz_1e21_V_per_m2": 2.22, "asymmetry": 0.29}, "C17": {"Vzz_1e21_V_per_m2": -2.08, "asymmetry": 0.45}, "C18": {"Vzz_1e21_V_per_m2": -2.59, "asymmetry": 0.1}, "H1": {"Vzz_1e21_V_per_m2": 2.7, "asymmetry": 0.05, "isotope": "2H", "quadrupole_coupling_size_MHz": 0.187, "highest_NQR_line_MHz": 0.142}, "H2": {"Vzz_1e21_V_per_m2": 2.87, "asymmetry": 0.06, "isotope": "2H", "quadrupole_coupling_size_MHz": 0.198, "highest_NQR_line_MHz": 0.152}, "H3": {"Vzz_1e21_V_per_m2": 2.65, "asymmetry": 0.02, "isotope": "2H", "quadrupole_coupling_size_MHz": 0.183, "highest_NQR_line_MHz": 0.138}, "H4": {"Vzz_1e21_V_per_m2": 2.86, "asymmetry": 0.07, "isotope": "2H", "quadrupole_coupling_size_MHz": 0.198, "highest_NQR_line_MHz": 0.152}, "H5": {"Vzz_1e21_V_per_m2": 2.87, "asymmetry": 0.08, "isotope": "2H", "quadrupole_coupling_size_MHz": 0.198, "highest_NQR_line_MHz": 0.153}, "H6": {"Vzz_1e21_V_per_m2": 2.88, "asymmetry": 0.07, "isotope": "2H", "quadrupole_coupling_size_MHz": 0.199, "highest_NQR_line_MHz": 0.152}, "H7": {"Vzz_1e21_V_per_m2": 2.86, "asymmetry": 0.06, "isotope": "2H", "quadrupole_coupling_size_MHz": 0.197, "highest_NQR_line_MHz": 0.151}, "H8": {"Vzz_1e21_V_per_m2": 2.91, "asymmetry": 0.07, "isotope": "2H", "quadrupole_coupling_size_MHz": 0.201, "highest_NQR_line_MHz": 0.155}, "H9": {"Vzz_1e21_V_per_m2": 2.88, "asymmetry": 0.06, "isotope": "2H", "quadrupole_coupling_size_MHz": 0.199, "highest_NQR_line_MHz": 0.152}, "H10": {"Vzz_1e21_V_per_m2": 2.89, "asymmetry": 0.08, "isotope": "2H", "quadrupole_coupling_size_MHz": 0.2, "highest_NQR_line_MHz": 0.154}, "H11": {"Vzz_1e21_V_per_m2": 2.87, "asymmetry": 0.06, "isotope": "2H", "quadrupole_coupling_size_MHz": 0.199, "highest_NQR_line_MHz": 0.152}, "H12": {"Vzz_1e21_V_per_m2": 2.87, "asymmetry": 0.07, "isotope": "2H", "quadrupole_coupling_size_MHz": 0.199, "highest_NQR_line_MHz": 0.152}, "H13": {"Vzz_1e21_V_per_m2": 2.25, "asymmetry": 0.2, "isotope": "2H", "quadrupole_coupling_size_MHz": 0.155, "highest_NQR_line_MHz": 0.124}, "H14": {"Vzz_1e21_V_per_m2": 2.85, "asymmetry": 0.07, "isotope": "2H", "quadrupole_coupling_size_MHz": 0.197, "highest_NQR_line_MHz": 0.151}, "N1": {"Vzz_1e21_V_per_m2": -6.3, "asymmetry": 0.5, "Vzz_axis": "at 51° to its shortest bond (to C)", "isotope": "14N", "quadrupole_coupling_size_MHz": 3.12, "highest_NQR_line_MHz": 2.72}, "N2": {"Vzz_1e21_V_per_m2": -4.74, "asymmetry": 0.73, "Vzz_axis": "at 87° to the line to its nearest atom, an H", "isotope": "14N", "quadrupole_coupling_size_MHz": 2.34, "highest_NQR_line_MHz": 2.18}}}, "ground_state": {"method": "r²SCAN+rVV10", "program": "dft", "energy_above_hull_meV_per_atom": 149, "magnetic_order": "none"}, "notes_on_the_results": {"notes": ["By Löwdin's projections, N1's p orbital along the axis of Vzz holds 1.53 electrons, and the two across it 1.22 each on average; N2's p orbital along the axis of Vzz holds 1.52 electrons, and the two across it 1.25 each on average. These counts move charge from anions to cations, so they compare only between sites with like neighbours, and to about 0.03 electron. In our tests such counts followed large changes of a gradient, but not always those of about 10%.", "Where the asymmetry is near 1, Vzz's sign and axis say little.", "The remaining notes are on the crystal's structure and ground state.", "Its volume ends 6% smaller than in the measured structure from which it began. The calculation leaves out thermal and zero-point expansion."]}, "run_times": {"this_property": ["r²SCAN+rVV10 single point with electric field gradients (68 atoms, 60 k-points): 24 s on 16 vCPUs (AMD EPYC).", "r²SCAN+rVV10 single point (68 atoms, 60 k-points): 30 s on 16 vCPUs (AMD EPYC).", "Together these used 14 vCPU-minutes."]}}